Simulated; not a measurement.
{"formula": "Hf2PdZnGe2", "space_group": "Pmc2_1", "property": "optical response and colour of a metal", "method": {"name": "r²SCAN", "program": "dft", "known_error": "In our tests on 21 metals, its reflectance near 633 nm missed the measured one by 4 percentage points in the median, but by 19 to 28 in copper, TiN and AuAl₂, and in an earlier test by 38 in VN."}, "notes": ["The spectrum is that of independent particles, without local fields or spin–orbit coupling. The free electrons' damping isn't calculated, but taken as 0.1 eV. The transitions between bands are smeared by 0.1 eV, and their lifetimes, which would smooth peaks and dips, are left out.", "A reflectance is a flat surface's at normal incidence, and the colour is that of its mirror reflection in daylight. They and ε are means over polarisations. The film is free-standing and has that mean ε, and the sunlight is AM1.5G. The sphere is far smaller than the wavelength, and a value for a range is a mean over photon energy.", "The lowest plasmon is taken as the first energy at which ε₁ rises through zero with an ε₂ under 2, or under 5 if that zero is sharp. The strongest peak of energy loss can lie far higher. Over 8 eV ε₁ often grazes zero, so the plasmon can be many eV wide, and another zero could have counted. Its energy hasn't been tested against measurement."], "values": {"unscreened_plasma_energy_of_free_electrons_eV": 2.65, "least_unscreened_plasma_energy_over_polarisations_eV": 2.54, "polarisation_of_plasmon_and_onset": "none, as they are those of the mean ε", "lowest_plasmon_eV": 17.73, "interband_onset_eV": null, "reflectance_percent": {"450 nm": 44, "550 nm": 50, "633 nm": 52, "650 nm": 52}, "permittivity_at_633_nm": {"ε1": 5.5, "ε2": 23}, "interband_ε2": {"0.5 eV": 68, "0.75 eV": 31, "1 eV": 24, "1.25 eV": 20, "1.5 eV": 22, "2 eV": 22, "3 eV": 15, "5 eV": 12}, "colour_CIELAB": {"L*": 76, "a*": 1, "b*": 7, "C*": 7}, "sunlight_absorbed_by_an_opaque_piece_percent": 48, "daylight_through_a_10_nm_film_percent": 24, "width_of_hyperbolic_range_eV": 0.0, "absorption_of_a_small_sphere_in_water_um2_per_um3": {"400 to 700 nm": 13, "700 to 1350 nm": 5.0}, "mean_interband_ε2_from_800_to_2500_nm": 29}, "structure": {"cell": {"a": 3.918, "b": 7.765, "c": 6.602}, "sites": [["Hf", "2a", 0, 0.0711, 0], ["Hf", "2b", 0.5, 0.4223, 0.053], ["Pd", "2a", 0, 0.3151, 0.3809], ["Zn", "2b", 0.5, 0.1846, 0.6833], ["Ge", "2a", 0, 0.3757, 0.7629], ["Ge", "2b", 0.5, 0.1251, 0.2927]], "relaxed_in": "r²SCAN", "starting_structure": "a calculated one, made by putting other elements into a structure from the Materials Project or the Crystallography Open Database and relaxing it with the learned potential PET-OMat"}, "ground_state": {"method": "r²SCAN", "program": "dft", "energy_above_hull_meV_per_atom": 62, "magnetic_order": "none"}, "notes_on_the_results": {"notes": ["The free electrons' plasma energy is 2.65 eV (2.5 along a, 2.6 along b and 2.8 along c). The mean ε₁ first rises through zero at 0.88 eV, but with an ε₂ of 25 that is too damped to count as a plasmon. The lowest zero that is sharp, or has little loss, is the plasmon at 17.73 eV.", "The mean ε₂ of the transitions between bands is already over 1 at 0.3 eV, the lowest energy that is looked at, so no onset is given. A clear window, in which it stays under 1 just above the plasmon, is looked for only where the plasmon lies under 5 eV.", "At 633 nm, depending on the polarisation, it reflects 49% along a, 56% along b and 52% along c, a contrast of 7 points.", "The absorption of a small sphere of it in water has no strong, clear peak between 0.5 and 5 eV, but rises to 44 μm² per μm³ by 5 eV. The sphere's plasmon needs ε₁ near −3.5 and a small ε₂.", "From 3.56 eV to 4.00 eV, ε₁ is negative for one polarisation and positive for another, and that is the widest of several such stretches. But to count as hyperbolic it has to be larger in size than ε₂ in both, and no such range is 0.05 eV wide. Within that stretch it comes nearest at 3.76 eV, where ε is 2.4 + 15i along a, −1.3 + 13i along b and 3.2 + 13i along c."]}, "run_times": {"this_property": ["r²SCAN single point with independent-particle optics (12 atoms, 320 k-points, 160-point k-mesh for the optics, 202 bands, k·p interpolation between the k-points): 5.1 min on 4 vCPUs (Intel Xeon)."]}}